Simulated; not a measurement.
{"formula": "TaNb4Pt", "space_group": "P2_1/m", "property": "orbital make-up of the electronic states", "method": {"name": "r²SCAN, with Löwdin's projections of the states", "program": "our DFT code", "known_error": "In our tests on 61 crystals, our DFT code and VASP agreed within 0.05 eV on a centre and 1 point on a share nine times in ten, but another choice of orbitals often changes a share by 10 to 60% of itself, and typically moves a centre by 0.1 eV, or by 0.3 for an early metal's d and 0.7 for a metal's p."}, "notes": ["Our DFT code projects the states on free atoms' orbitals, made orthogonal by Löwdin's method, and our own script averages over energy, so counts and shares are approximate.", "A shell's centre is the mean energy of the middle 80% of its filled states, over all its element's atoms, and its marks are the means around their 10% and 90% points. Its count includes its share of the bonds, so a formally empty shell has one too.", "Energies are from the Fermi level, and states are counted down to −12 eV, or −17 for Ta 5d and Nb 4d. A shell may have gaps between its marks, so its centre is a mean and needn't be a level. Weight in a distant band can pull a mark far out, and the centre too.", "Densities of states are of both spins, and are converged to about 5%, except beside narrow peaks and in dips. Those at the Fermi level are averaged over about 0.1 eV, so beside a steep edge they take in its tail.", "The rest of the states lies in shells that aren't named, such as most elements' outer s, or in no orbital, as between the atoms. Most metals' empty p shells aren't projected on, so their neighbours' counts and shares take in part of that weight.", "These states are calculated without spin–orbit coupling, which would split Pt 5d and Ta 5d."], "structure": {"cell": {"a": 2.797, "b": 9.334, "c": 7.974, "beta": 90.02}, "sites": [["Ta", "2e", 0.0133, 0.25, 0.4944], ["Nb", "2a", 0, 0, 0], ["Nb", "2e", 0.3344, 0.25, 0.8357], ["Nb", "4f", 0.3343, 0.504, 0.3334], ["Pt", "2e", 0.6716, 0.25, 0.1688]], "relaxed_in": "r²SCAN", "starting_structure": "a calculated one from the Alexandria database"}, "values": {"filled_shells": {"Ta 5d": {"electrons_per_atom": 4.0, "centre_eV": -1.95, "lower_mark_eV": -4.3, "upper_mark_eV": -0.4}, "Nb 4d": {"electrons_per_atom": 4.2, "centre_eV": -1.98, "lower_mark_eV": -4.2, "upper_mark_eV": -0.5}, "Pt 5d": {"electrons_per_atom": 8.8, "centre_eV": -4.18, "lower_mark_eV": -5.4, "upper_mark_eV": -2.0}}, "states_at_the_fermi_level_per_eV_per_atom": 0.8, "mean_states_per_eV_per_atom_in_ranges_from_the_fermi_level": {"−1.5 to 0 eV": 1.12, "−0.3 to 0 eV": 0.86, "0 to 0.3 eV": 0.73, "0 to 1.5 eV": 0.73}, "shares_at_the_fermi_level_percent": {"Nb 4d": 60, "Ta 5d": 19, "Pt 5d": 7, "the rest": 14}, "states_at_the_fermi_level_per_eV_per_atom_of_its_element": {"Ta 5d": 0.92, "Nb 4d": 0.72, "Pt 5d": 0.33}}, "ground_state": {"method": "r²SCAN", "program": "our DFT code", "energy_above_hull_meV_per_atom": 92, "magnetic_order": "none"}, "notes_on_the_results": {"notes": ["Within 1.5 eV of the Fermi level the density of states, per eV and atom and averaged over about 0.1 eV, is highest (1.34) at −1.40 eV. Within 1.5 eV of the Fermi level it is lowest (0.51) at +1.45 eV."]}, "run_times": {"this_property": ["Our DFT code, r²SCAN single point with density of states (12 atoms, 260 k-points, 1,449-point k-mesh for the density of states): 48 s on 16 vCPUs (AMD EPYC)."]}}